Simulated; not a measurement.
{"formula": "Zn2V2O7", "space_group": "C2/c", "property": "core-level shift in X-ray photoemission", "of": {"line": "O 1s", "reference": "IrO₂, in space group 136"}, "method": {"name": "r²SCAN without spin–orbit coupling, with a core electron taken out of one atom in a supercell of 88 atoms, and the valence electrons relaxed (ΔSCF). Our own script subtracts the reference crystal's result", "program": "VASP 6.6.1, with our DFT code and pydefect 0.10.1 for a charged supercell's images", "known_error": "In our tests on 16 lines of oxides with a gap, 11 shifts were 0.4 to 1.5 eV above the measured ones, by 1.1 on average, and the others, which were Ti's and those of the narrow-gap Bi₂O₂Se, were up to 0.8 below them."}, "notes": ["The hole leaves the supercell charged. The screening part includes a correction of +0.47 eV for its periodic images, with the electrons' permittivity of 4.1 to 4.3 that our DFT code gives in r²SCAN.", "Counted from the valence band's top, as the known error's measurements of such crystals are too, a shift tells as much of that top as of the atom's charge. Counted from the Fermi level, as most spectra are, the line would lie higher by up to that top's real distance from the conduction band. The top is r²SCAN's, whose error differs between kinds of state, so a small shift between two crystals with unlike tops may be the functional's.", "The sites of O are numbered as the structure lists them, and a value without a site is the mean over its atoms.", "A positive shift is a higher binding energy than the reference's. The initial-state part is from the level's depth in the ground state, and the screening part is positive where the hole is screened less well than in the reference. Satellites, vibrations and surfaces are left out.", "The level's depth is from the crystal's own cell, and the screening part from two runs of the supercell with the same settings, with the hole and without. There the hole's atom is a species of its own, and the others may have softer PAW files.", "The reference was calculated at its measured structure.", "The remaining notes are on the crystal's structure and ground state.", "In our tests on thirteen oxides of pentavalent V, the gap in r²SCAN was from 13% narrower than the measured one to 30% wider, and more often wider."], "structure": {"cell": {"a": 7.466, "b": 8.264, "c": 10.099, "beta": 111.62}, "sites": [["Zn", "8f", 0.1774, 0.0744, 0.4792], ["V", "8f", 0.2439, 0.2546, 0.7937], ["O", "4e", 0, 0.6887, 0.25], ["O", "8f", 0.1108, 0.0962, 0.1048], ["O", "8f", 0.2151, 0.2704, 0.3617], ["O", "8f", 0.2162, 0.4167, 0.1143]], "relaxed_in": "r²SCAN", "starting_structure": "a calculated one from the Materials Project"}, "values": {"binding_energy_from_the_valence_band_top_eV": 528.33, "binding_energy_shift_eV": -1.67, "initial_state_part_eV": -2.91, "screening_part_eV": 1.24, "binding_energy_from_the_valence_band_top_by_site_eV": {"O1": 528.59, "O2": 528.29, "O3": 528.33, "O4": 528.24}, "binding_energy_shift_by_site_eV": {"O1": -1.41, "O2": -1.71, "O3": -1.67, "O4": -1.76}, "initial_state_part_by_site_eV": {"O1": -2.63, "O2": -2.98, "O3": -2.92, "O4": -2.96}, "screening_part_by_site_eV": {"O1": 1.22, "O2": 1.27, "O3": 1.25, "O4": 1.2}, "counted_from": "the valence band's top", "reference_counted_from": "the Fermi level"}, "ground_state": {"method": "r²SCAN", "program": "our DFT code", "energy_above_hull_meV_per_atom": 0, "magnetic_order": "none"}, "run_times": {"this_property": ["Our DFT code, r²SCAN DFPT permittivity and Born charges with their ground state (22 atoms, 72 k-points): 3.2 min on 16 vCPUs (AMD EPYC).", "pydefect, image-charge correction: 2 s on 4 vCPUs (AMD EPYC).", "Its runs, timed or not, include those on its reference."]}}